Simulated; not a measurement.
{"material": "amorphous SiO₂/largely crystalline HfO₂ with an oxide layer of Sm", "family": "dipole layers between amorphous silica and largely crystalline hafnia", "design": {"dopant": "Sm", "codopant": null, "share": 50}, "added_cations_1e14_per_cm2": {"Sm": 7.26}, "method": "Learned potentials made this structure. NEP89 quenched the two films, and PET-MAD relaxed them, and then, with every mass set to 25 u, melted the middle of the stack at 5000 K, held it at 3200 K for 4.5 ps, cooled it to 1400 K in 9 ps and then to 100 K, and relaxed it. r²SCAN in our DFT code at 500 eV (PAW, Γ point, dipole correction) then relaxed it for up to 12 steps, towards 0.12 eV/Å. Atoms tagged 0 stayed where the potentials put them, and those tagged 2 moved as one body. The undoped stacks' and crystalline oxides' values were calculated beforehand in our DFT code, with the same PAW files. A threshold shift is the vacuum step of a blank, which is the same stack with a layer of HfO₂, less this stack's. The learned potential is poor for open 4f shells, so it melted Y in place of Sm, and only the DFT relaxation tells the two apart. There Sm is trivalent, with its 4f electrons held in the core, so their levels are left out of the gap.", "check_against_measurements": "This method missed its check: for six elements, differences between mean shifts were 0.32 V off, where 0.25 was allowed and predicting no change gives 0.44. That supports a large change's direction, and not its size. The other quantities are unchecked. No measured shift was compared for Sm.", "limits": "There is no silicon channel, gate metal or fixed charge, and the layer was put at the interface by hand. The potentials have no explicit long-range electrostatics. PET-MAD's energies favour large dipoles more than r²SCAN's do, so it probably exaggerates differences between layers. The slab's free faces can set its gap. The melt's height is fixed by an assumed volume for each oxide, which the added thickness mostly repeats.", "note": "This is one small glass. Its step scatters from glass to glass by 0.6 to 1.2 V, depending on the layer, so only the mean of many is a prediction. A state's shares are as our DFT code divides it among the atoms, and another division would give other shares.", "caution": "Some of these results are doubtful; see the notes after them.", "zero_of_the_shifts": "The blank only adds HfO₂ to HfO₂, which should shift nothing, yet its vacuum step lies 0.26 ± 0.05 V from that of the stack with no layer, for an unknown cause. So the zero of these shifts is unsure by about that much, and those from the blank were mostly more negative than the measured ones.", "threshold_shift_of_all_cells_V": {"mean": -0.612, "standard_error": 0.08, "cells": 127, "mean_from_the_stack_with_no_layer": -0.344}, "r2SCAN": {"vacuum_step_hafnia_less_silica_eV": -1.127, "slab_gap_eV": 4.328, "highest_filled_state_shares": {"O": 0.95, "Si": 0.02, "Hf": 0.01, "Sm": 0.02}, "lowest_empty_state_shares": {"O": 0.56, "Si": 0.02, "Hf": 0.3, "Sm": 0.12}, "threshold_shift_V": -0.335, "largest_force_left_eV_per_angstrom": 0.119, "dopants": {"Sm": {"effective_coordination_number": 4.98, "oxygen_bond_angstrom": 2.322, "share_of_its_oxygens_on_Si": 0.47, "share_of_its_oxygens_on_Hf": 0.47}}, "Si_O_Si_bridges": 42, "oxygens_on_one_Si": 12, "O_O_bonds": 0}, "structure_from_the_learned_potentials": {"cell_angstrom": [10.5, 10.5, 29.0], "elements": "O Si O O O O O O O O O O O Si Si Si O O Si Si O O O O Si Si O Si Si O Si O Si O O O O Si O Si Si O O O Si O O O O O Si O O O O O O O Si O Si O Si O O Si Si Si Si O O O Hf O O Hf Hf O O O O O O O O O O O O Hf O O O Hf O Hf O O O O O O Hf O Hf O O Hf Hf Hf O O Hf O O O Hf Hf O O O O Hf O Hf Hf O Hf O Hf O Hf O O Hf Hf O O O Hf O O O Hf Sm Sm Sm Sm O Sm O O O O O O O O Sm Sm O Sm O O", "tags": "01100111000100001100110111110001100100111000001010010110000111100011001111121122222111212221111211212221112211212222112211212122112221122211121211111111111111111111", "positions_angstrom": [[9.02, 7.674, 5.905], [10.186, 7.248, 10.967], [5.231, 8.42, 11.751], [6.569, 7.898, 8.515], [5.704, 0.952, 7.556], [10.013, 0.542, 11.168], [9.795, 4.385, 9.918], [2.443, 1.91, 9.498], [7.184, 9.766, 5.967], [5.627, 4.313, 5.339], [6.888, 3.154, 7.223], [2.465, 2.322, 13.575], [9.786, 10.264, 5.864], [10.114, 6.482, 6.243], [3.222, 9.884, 6.185], [6.782, 3.162, 5.595], [8.854, 7.677, 10.136], [0.858, 6.551, 10.142], [4.653, 4.762, 6.604], [9.652, 3.538, 5.879], [5.762, 6.177, 10.281], [0.241, 8.543, 11.759], [3.261, 10.345, 7.737], [5.745, 2.558, 9.609], [5.505, 7.439, 15.693], [2.34, 6.295, 9.594], [1.72, 9.872, 9.965], [10.281, 4.408, 11.47], [9.175, 4.836, 8.501], [6.327, 1.685, 5.105], [5.993, 0.391, 6.032], [7.145, 9.703, 10.222], [0.741, 10.057, 11.278], [0.166, 2.249, 5.738], [3.303, 5.57, 6.18], [10.459, 1.172, 13.92], [5.41, 5.811, 7.57], [2.508, 6.942, 6.597], [4.322, 5.946, 12.573], [5.373, 2.157, 11.153], [7.86, 8.649, 9.23], [2.224, 7.022, 8.189], [3.272, 8.268, 6.104], [9.987, 6.098, 7.835], [8.67, 9.215, 6.395], [1.891, 0.118, 5.564], [5.677, 5.854, 15.345], [4.352, 3.371, 7.441], [9.453, 3.479, 12.406], [10.084, 5.055, 5.432], [0.534, 0.724, 6.267], [2.742, 4.698, 9.469], [1.067, 7.062, 5.885], [1.855, 10.479, 12.432], [6.59, 2.445, 12.111], [8.748, 9.251, 8.017], [8.274, 3.358, 5.023], [9.363, 3.619, 7.462], [5.638, 2.512, 8.03], [5.067, 0.512, 11.265], [6.155, 9.794, 11.52], [3.362, 7.149, 10.486], [2.606, 3.305, 10.348], [4.597, 10.316, 5.465], [0.81, 0.624, 7.896], [6.348, 6.304, 8.77], [1.57, 1.037, 13.727], [4.722, 6.858, 11.34], [2.168, 0.381, 8.786], [7.698, 5.417, 8.765], [7.144, 10.096, 12.772], [3.925, 3.052, 11.325], [1.248, 4.381, 16.374], [5.676, 6.164, 18.532], [0.325, 2.622, 16.499], [1.962, 0.661, 23.544], [0.032, 7.359, 18.428], [0.264, 3.455, 20.336], [3.711, 7.06, 23.976], [3.711, 9.867, 23.916], [7.21, 9.869, 23.924], [7.213, 1.81, 23.974], [3.711, 4.618, 23.922], [7.278, 8.68, 20.271], [7.164, 3.879, 20.298], [8.98, 8.688, 18.203], [8.951, 4.664, 21.968], [0.251, 6.221, 16.721], [8.96, 7.386, 22.16], [8.96, 0.664, 23.546], [5.46, 9.912, 21.963], [7.329, 0.728, 19.749], [1.715, 0.697, 18.09], [5.483, 10.272, 19.778], [0.143, 8.664, 20.256], [1.962, 5.912, 23.548], [9.373, 0.702, 18.026], [3.22, 4.064, 15.731], [8.95, 9.913, 21.962], [2.113, 7.486, 14.056], [7.209, 4.62, 23.93], [5.46, 4.664, 21.967], [5.462, 0.663, 23.548], [3.594, 8.716, 20.34], [3.735, 7.46, 18.738], [5.368, 8.731, 18.515], [3.711, 1.808, 23.974], [0.212, 3.249, 22.448], [0.235, 2.138, 18.641], [2.102, 4.772, 19.838], [1.959, 4.66, 21.966], [3.644, 0.666, 19.938], [3.713, 8.498, 22.445], [1.962, 2.133, 22.157], [5.461, 7.385, 22.163], [1.959, 9.909, 21.961], [4.488, 5.141, 16.785], [9.051, 4.624, 19.85], [0.209, 9.868, 23.914], [0.212, 7.06, 23.974], [5.229, 3.667, 17.961], [5.311, 8.6, 14.597], [0.212, 8.497, 22.444], [8.022, 0.842, 15.708], [7.211, 3.254, 22.451], [9.032, 10.085, 19.81], [7.213, 7.062, 23.977], [3.712, 3.249, 22.448], [0.221, 0.731, 20.187], [5.338, 4.64, 19.858], [0.213, 1.809, 23.973], [8.96, 5.914, 23.551], [5.464, 2.136, 22.162], [8.533, 6.245, 18.836], [7.171, 7.681, 18.473], [5.462, 5.913, 23.552], [8.961, 2.137, 22.16], [0.21, 4.618, 23.919], [5.454, 0.878, 18.004], [1.895, 9.993, 19.793], [0.407, 5.884, 19.7], [1.961, 7.383, 22.159], [3.746, 3.407, 20.241], [7.211, 8.502, 22.448], [3.613, 1.965, 18.241], [0.191, 6.977, 14.474], [3.288, 9.062, 13.731], [7.528, 9.473, 14.869], [9.611, 8.869, 15.067], [7.434, 1.762, 17.693], [10.0, 6.009, 12.072], [1.03, 4.877, 14.469], [1.874, 8.343, 18.381], [2.797, 5.647, 17.936], [4.183, 7.31, 16.645], [2.069, 0.039, 14.942], [1.848, 3.431, 18.319], [8.992, 3.304, 18.396], [8.64, 1.557, 12.544], [10.371, 0.343, 15.976], [1.416, 3.884, 11.421], [2.922, 4.388, 13.441], [6.911, 7.9, 16.427], [3.726, 6.007, 20.218]]}, "structure_after_r2SCAN": {"cell_angstrom": [10.5, 10.5, 29.0], "elements": "O Si O O O O O O O O O O O Si Si Si O O Si Si O O O O Si Si O Si Si O Si O Si O O O O Si O Si Si O O O Si O O O O O Si O O O O O O O Si O Si O Si O O Si Si Si Si O O O Hf O O Hf Hf O O O O O O O O O O O O Hf O O O Hf O Hf O O O O O O Hf O Hf O O Hf Hf Hf O O Hf O O O Hf Hf O O O O Hf O Hf Hf O Hf O Hf O Hf O O Hf Hf O O O Hf O O O Hf Sm Sm Sm Sm O Sm O O O O O O O O Sm Sm O Sm O O", "tags": "01100111000100001100110111110001100100111000001010010110000111100011001111121122222111212221111211212221112211212222112211212122112221122211121211111111111111111111", "positions_angstrom": [[9.02, 7.674, 5.905], [10.171, 7.183, 10.958], [5.189, 8.426, 11.634], [6.569, 7.898, 8.515], [5.704, 0.952, 7.556], [10.033, 0.445, 11.228], [9.775, 4.319, 9.902], [2.451, 1.893, 9.499], [7.184, 9.766, 5.967], [5.627, 4.313, 5.339], [6.888, 3.154, 7.223], [2.569, 2.068, 13.616], [9.786, 10.264, 5.864], [10.114, 6.482, 6.243], [3.222, 9.884, 6.185], [6.782, 3.162, 5.595], [8.837, 7.656, 10.15], [0.817, 6.467, 10.113], [4.653, 4.762, 6.604], [9.652, 3.538, 5.879], [5.725, 6.136, 10.26], [0.306, 8.446, 11.726], [3.261, 10.345, 7.737], [5.745, 2.592, 9.609], [5.399, 6.957, 15.683], [2.306, 6.26, 9.579], [1.715, 9.839, 9.927], [10.256, 4.316, 11.448], [9.175, 4.836, 8.501], [6.327, 1.685, 5.105], [5.993, 0.391, 6.032], [7.161, 9.715, 10.211], [0.777, 9.976, 11.271], [0.166, 2.249, 5.738], [3.303, 5.57, 6.18], [10.587, 0.91, 13.972], [5.41, 5.811, 7.57], [2.508, 6.942, 6.597], [4.285, 6.112, 12.62], [5.365, 2.162, 11.149], [7.864, 8.647, 9.231], [2.224, 7.022, 8.189], [3.272, 8.268, 6.104], [9.987, 6.098, 7.835], [8.67, 9.215, 6.395], [1.891, 0.118, 5.564], [5.498, 5.364, 15.288], [4.352, 3.371, 7.441], [9.439, 3.417, 12.42], [10.084, 5.055, 5.432], [0.534, 0.724, 6.267], [2.719, 4.671, 9.472], [1.067, 7.062, 5.885], [1.93, 10.289, 12.404], [6.538, 2.424, 12.162], [8.748, 9.251, 8.017], [8.274, 3.358, 5.023], [9.363, 3.619, 7.462], [5.638, 2.512, 8.03], [5.052, 0.524, 11.162], [6.102, 9.801, 11.456], [3.305, 7.124, 10.489], [2.594, 3.281, 10.356], [4.597, 10.316, 5.465], [0.81, 0.624, 7.896], [6.348, 6.304, 8.77], [1.7, 0.761, 13.766], [4.703, 6.86, 11.289], [2.168, 0.381, 8.786], [7.698, 5.417, 8.765], [7.018, 10.009, 12.772], [3.914, 3.055, 11.331], [1.175, 3.926, 16.478], [5.63, 5.652, 18.565], [0.281, 2.165, 16.579], [1.904, 0.151, 23.587], [-0.053, 6.881, 18.529], [0.202, 2.956, 20.401], [3.653, 6.55, 24.019], [3.653, 9.357, 23.96], [7.152, 9.358, 23.967], [7.155, 1.3, 24.018], [3.654, 4.107, 23.965], [7.222, 8.185, 20.293], [7.121, 3.369, 20.319], [8.911, 8.23, 18.201], [8.894, 4.154, 22.011], [0.162, 5.757, 16.814], [8.903, 6.875, 22.203], [8.903, 0.153, 23.59], [5.402, 9.402, 22.006], [7.232, 0.256, 19.833], [1.548, 0.135, 18.07], [5.411, 9.777, 19.807], [0.056, 8.166, 20.295], [1.904, 5.402, 23.592], [9.254, 0.274, 18.104], [3.143, 3.61, 15.851], [8.893, 9.402, 22.005], [1.97, 6.81, 14.033], [7.152, 4.109, 23.973], [5.403, 4.153, 22.01], [5.405, 0.152, 23.591], [3.542, 8.237, 20.388], [3.681, 6.967, 18.8], [5.309, 8.223, 18.561], [3.654, 1.298, 24.017], [0.155, 2.738, 22.491], [0.158, 1.659, 18.719], [2.07, 4.265, 19.902], [1.901, 4.149, 22.009], [3.552, 0.171, 19.853], [3.656, 7.987, 22.488], [1.905, 1.623, 22.2], [5.404, 6.874, 22.206], [1.901, 9.398, 22.004], [4.449, 4.67, 16.864], [9.018, 4.168, 19.917], [0.152, 9.357, 23.957], [0.155, 6.55, 24.017], [5.216, 3.15, 17.972], [5.187, 8.131, 14.607], [0.154, 7.986, 22.487], [8.01, 0.547, 15.651], [7.154, 2.743, 22.494], [8.931, 9.614, 19.848], [7.155, 6.551, 24.02], [3.655, 2.738, 22.491], [0.16, 0.233, 20.242], [5.287, 4.12, 19.906], [0.156, 1.298, 24.016], [8.902, 5.404, 23.594], [5.406, 1.625, 22.205], [8.482, 5.802, 18.932], [7.111, 7.201, 18.476], [5.405, 5.403, 23.595], [8.904, 1.626, 22.203], [0.153, 4.108, 23.962], [5.433, 0.292, 17.973], [1.82, 9.492, 19.828], [0.367, 5.378, 19.753], [1.904, 6.872, 22.202], [3.704, 2.914, 20.288], [7.153, 7.992, 22.491], [3.522, 1.386, 18.005], [-0.058, 6.439, 14.522], [3.179, 8.459, 13.564], [7.391, 9.138, 14.855], [9.498, 8.47, 15.0], [7.341, 1.431, 17.706], [9.961, 5.922, 12.04], [0.905, 4.355, 14.586], [1.815, 7.832, 18.445], [2.766, 5.143, 18.009], [4.117, 6.823, 16.689], [2.166, -0.344, 14.906], [1.786, 2.928, 18.396], [9.013, 2.925, 18.419], [8.645, 1.424, 12.726], [10.402, -0.107, 16.016], [1.388, 3.815, 11.422], [2.921, 4.269, 13.551], [6.818, 7.372, 16.416], [3.686, 5.518, 20.278]]}, "notes_on_the_results": {"known_limit": "Where our DFT code holds a lanthanide's 4f shell in the core, it uses pslibrary's PAW files with an added f projector. That projector was set by agreement with VASP, so a repeat in VASP isn't wholly independent. "}, "run_times": ["melt and quench of 2 cells with the learned potential PET-MAD, 64 runs (164 atoms): 2,172 to 5,386 s each on 4 vCPUs (AMD EPYC, Intel Xeon).", "r²SCAN relaxation in our DFT code, 128 runs (164 atoms): 154 to 1,190 s each on 16 vCPUs (AMD EPYC, Intel Xeon).", "HSE06 single point in our DFT code, 4 runs (164 atoms): 457 to 624 s each on 16 vCPUs (AMD EPYC)."]}